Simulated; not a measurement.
{"formula": "TiTcRuSb", "space_group": "F-43m", "property": "band gap", "method": {"name": "HSE06, without phonons or spin–orbit coupling, but for the values that name the coupling", "program": "dft", "known_error": "In our tests on 13 compounds of Ru, Rh or Os without moments, to which it gave under 2.3 eV, HSE06's gap was always wider than the measured one, by 0.35 eV on average."}, "notes": ["The change that spin–orbit coupling makes to the gap is from HSE06 made self-consistent with it."], "caution": "The crystal's structure or ground state is in some doubt; see the notes after the results.", "structure": {"cell": {"a": 6.267}, "sites": [["Ti", "4a", 0, 0, 0], ["Tc", "4c", 0.25, 0.25, 0.25], ["Ru", "4d", 0.75, 0.75, 0.75], ["Sb", "4b", 0.5, 0.5, 0.5]], "relaxed_in": "r²SCAN", "starting_structure": "a calculated one from the Alexandria database"}, "values": {"band_gap_eV": 0.67, "gap_type": "indirect", "valence_top_at": "Γ", "conduction_bottom_at": "X", "least_direct_gap_eV": 1.17, "least_direct_gap_at": "Γ", "band_gap_with_spin_orbit_eV": 0.67, "least_direct_gap_with_spin_orbit_eV": 1.17}, "ground_state": {"method": "r²SCAN", "program": "dft", "energy_above_hull_meV_per_atom": 0, "band_gap_eV": 0.0, "band_gap_with_spin_orbit_eV": 0.0, "magnetic_order": "none"}, "notes_on_the_results": {"notes": ["The structure was relaxed as a metal's, since r²SCAN leaves it no gap.", "The remaining notes are on the crystal's structure and ground state.", "The ground state's bands, in r²SCAN, touch or overlap only slightly, and that functional can close a real gap."]}, "run_times": {"this_property": ["HSE06 single point (4 atoms, 6×6×6 k-mesh): 7 s on 16 vCPUs (Intel Xeon).", "HSE06+SOC single point (4 atoms, 6×6×6 k-mesh): 4.5 min on 16 vCPUs (Intel Xeon).", "Together these used 73 vCPU-minutes."]}}